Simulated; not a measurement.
{"formula": "BaNiCuGa", "space_group": "R3m", "property": "relaxed structure and formation energy", "method": {"name": "r²SCAN", "program": "dft", "known_error": "On alloys and other crystals with few anions or none in our tests, it missed measured formation enthalpies by 0.05 eV per atom and volumes by 1.5% on average. Its competing phases and elements may have used any of our builds. Put on one zero, their energies agreed within 0.13 meV per atom in nine of ten, but about one magnetic run in fifty ended in another state."}, "notes": ["A learned potential took the relaxation's first steps, and DFT finished it. No distortion of lower symmetry was looked for, except any that an order of spins or orbitals brings, so the crystal may be unstable against one.", "The hull is built from a list of measured and predicted phases of these elements, in the same method. Most of those were relaxed by a learned potential and then loosely by DFT, which in a few left the potential's cell as it was.", "In our tests the cohesive energies of 22 transition metals missed by 0.4 eV per atom on average, and a compound carries its elements' errors in proportion.", "The states at the Fermi level are averaged over about 0.1 eV.", "Our list of phases has no other structure of this formula, so none was compared."], "structure": {"cell": {"a": 4.233, "c": 16.716}, "sites": [["Ba", "3a", 0, 0, 0], ["Ni", "3a", 0, 0, 0.1837], ["Cu", "3a", 0, 0, 0.8155], ["Ga", "3a", 0, 0, 0.5066]], "relaxed_in": "r²SCAN", "before_relaxation": {"source": "a calculated one from the Alexandria database", "space_group": "R3m", "cell": {"a": 4.279, "c": 16.846}, "sites": [["Ba", "3a", 0, 0, 0], ["Ni", "3a", 0, 0, 0.1852], ["Cu", "3a", 0, 0, 0.8142], ["Ga", "3a", 0, 0, 0.5071]]}}, "values": {"formation_energy_eV_per_atom": -0.273, "energy_above_hull_meV_per_atom": 11, "cohesive_energy_eV_per_atom": 3.63, "band_gap_eV": 0.0, "states_at_fermi_level_per_eV_per_atom": 0.71, "unenhanced_sommerfeld_coefficient_mJ_per_K2_per_mol_of_atoms": 1.67, "density_g_per_cm3": 6.32, "volume_Å3_per_atom": 21.62, "magnetic_order": "none", "dimensions_of_bonding": 3, "is_polar": true, "nearest_neighbours_Å": {"Ni–Ga": 2.45, "Cu–Ga": 2.48, "Ba–Ni": 3.07}, "neighbours": {"Ba": "4 Ni (1 at 3.07 and 3 at 3.50 Å), 4 Cu (1 at 3.08 and 3 at 3.49 Å) and 6 Ga (3 at 3.62 and 3 at 3.79 Å)", "Ni": "3 Ga at 2.45 Å, 3 Cu at 2.51 Å and 4 Ba (1 at 3.07 and 3 at 3.50 Å)", "Cu": "3 Ga at 2.48 Å, 3 Ni at 2.51 Å and 4 Ba (1 at 3.08 and 3 at 3.49 Å)", "Ga": "3 Ni at 2.45 Å, 3 Cu at 2.48 Å and 6 Ba (3 at 3.62 and 3 at 3.79 Å)"}, "lowest_mixture_of_other_formulas": [{"formula": "BaNi2Ga", "space_group": "R-3m", "share_of_atoms": 0.5, "formation_energy_eV_per_atom": -0.313, "structure_is_from": "OQMD"}, {"formula": "BaCuGa", "space_group": "P2_13", "share_of_atoms": 0.375, "formation_energy_eV_per_atom": -0.341, "structure_is_from": "Alexandria"}, {"formula": "Cu", "share_of_atoms": 0.125}], "energy_above_that_mixture_meV_per_atom": 11}, "notes_on_the_results": {"notes": ["The formation energy is relative to bcc Ba, ferromagnetic fcc Ni, fcc Cu and α-Ga.", "No lower state came from starting with parallel or opposed spins."]}, "run_times": {"relaxation_and_ground_state": ["The learned potential PET-OMat, first guess at the structure, which DFT may not use (4 atoms): 10 s on 4 vCPUs (AMD EPYC).", "r²SCAN single point, 7 runs: from 8 s (4 atoms, 500 k-points, light settings) to 30 s (8 atoms, 392 k-points, spin-polarised, light settings) on 4 vCPUs (AMD EPYC), summing to 99 s.", "r²SCAN single point, 2 runs (8 atoms, spin-polarised, light settings): 14 s (250 k-points) and 18 s (392 k-points) on 16 vCPUs (AMD EPYC).", "r²SCAN relaxation (4 atoms, 500 k-points, 5 steps): 18 s on 4 vCPUs (AMD EPYC).", "r²SCAN relaxation (4 atoms, 2,560 k-points, 5 steps): 16 s on 16 vCPUs (AMD EPYC).", "r²SCAN single point with band energies (4 atoms, 675 k-points, bands at 264 k-points): 21 s on 4 vCPUs (AMD EPYC).", "Together these used 23 vCPU-minutes."]}}